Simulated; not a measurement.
{"formula": "Cs2PbCo3F12", "space_group": "P-1", "property": "Bader charges", "method": {"name": "r²SCAN+U (U = 2.3 eV on Co), with Bader's analysis of the density", "program": "our DFT code", "known_error": "In our tests on over 100 crystals, our DFT code's and VASP's mean charges of an element differed by 0.01 e in the median, and by about 0.3 e at most, in perchlorates, where our DFT code's match a calculation with all the electrons."}, "notes": ["Sites are numbered by element in the order of the structure's list, and are given only where an element's atoms differ by 0.05 e or more.", "A Bader charge is not an oxidation state: in a salt it's usually smaller, and in an alloy it also counts how the atoms share the space.", "Our own script averages the atoms' charges, and gives any maximum of the density on a bond between two like atoms of a non-metal or metalloid to those atoms.", "The values leave out spin–orbit coupling.", "The remaining notes are on the crystal's structure and ground state.", "In our tests on five chlorides and bromides, the gap in r²SCAN with a U was up to 1.5 eV too narrow. We have tested no fluoride, whose gap may be several eV too narrow.", "r²SCAN+U can choose the wrong magnetic order, or give one to a crystal that really has none.", "With a U, an order of the d orbitals can distort a crystal far more than it really does."], "caution": "The crystal's structure or ground state is in some doubt; see the notes after the results.", "structure": {"cell": {"a": 7.314, "b": 7.317, "c": 7.54, "alpha": 91.52, "beta": 118.14, "gamma": 119.04}, "sites": [["Cs", "2i", 0.234, 0.3983, 0.6238], ["Pb", "1a", 0, 0, 0], ["Co", "1c", 0, 0.5, 0], ["Co", "1d", 0.5, 0, 0], ["Co", "1f", 0.5, 0, 0.5], ["F", "2i", 0.1626, 0.7535, 0.9167], ["F", "2i", 0.2081, 0.6844, 0.2945], ["F", "2i", 0.2151, 0.4157, 0.0425], ["F", "2i", 0.2785, 0.1114, 0.3761], ["F", "2i", 0.3711, 0.1705, 0.9532], ["F", "2i", 0.385, 0.9099, 0.7033]], "relaxed_in": "r²SCAN+U (U = 2.3 eV on Co)", "starting_structure": "a calculated one from the Alexandria database"}, "values": {"mean_charges_e": {"Cs": 0.94, "Pb": 1.64, "Co": 1.85, "F": -0.76}, "charges_of_unlike_sites_e": {"Co1": 1.99, "Co2": 1.99, "Co3": 1.58, "F1": -0.75, "F2": -0.76, "F3": -0.73, "F4": -0.8, "F5": -0.72, "F6": -0.77}, "mean_basin_volumes_Å3": {"Cs": 36.1, "Pb": 20.6, "Co": 7.9, "F": 14.7}}, "ground_state": {"method": "r²SCAN+U", "program": "our DFT code", "energy_above_hull_meV_per_atom": 11, "magnetic_order": "ferrimagnetic", "kind_of_order_is_decided_in_this_method": false}, "notes_on_the_results": {"notes": ["The remaining notes are on the crystal's structure and ground state.", "The crystal's relaxation moved far from the starting structure.", "The crystal's relaxation began in space group R-3m with 18 atoms in the primitive cell, and didn't keep that symmetry.", "The magnetic order is undecided, since the lowest states are too close to rank with confidence.", "The gap depends on the order: in r²SCAN+U and on the same k-points, another state, with opposed spins and no net moment, has a gap that is 0.08 eV wider."]}, "run_times": {"this_property": ["Our DFT code, r²SCAN+U single point with Bader charges (18 atoms, 144 k-points, spin-polarised): 99 s on 16 vCPUs (Intel Xeon)."]}}